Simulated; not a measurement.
{"formula": "C20H26CdN4O12S2", "space_group": "P-1", "property": "refractive index and optical absorption", "method": {"name": "r²SCAN+rVV10 by independent particles, moved to HSE06's gap, without excitons, local fields, phonons or spin–orbit coupling", "program": "dft", "known_error": "In our tests on 54 crystals with direct gaps over 1.2 eV, it missed the refractive index measured below the gap by 3% on average, while Abbe numbers were about a quarter too high, and absorption near the edge was often only half the measured."}, "notes": ["Local fields would lower the index and the absorption most for light polarised perpendicular to its chains.", "The onsets share the error of HSE06's gap. In our tests on 150 semiconductors to which it gave 1 to 4 eV, HSE06 missed the measured gap by 0.3 eV on average, and was up to about 1 eV too narrow in ionic ones.", "Coordinates of k are in the reciprocal axes of the conventional cell.", "The remaining notes are on the crystal's structure and ground state.", "The gap in r²SCAN+rVV10 is typically 20 to 30% too narrow, by our tests."], "values": {"refractive_index_at_long_wavelengths": 1.74, "electronic_permittivity": 3.03, "refractive_index_at_589_nm": 1.78, "refractive_index_at_589_nm_by_polarisation": {"at 14° from a": 1.56, "at 23° from b": 1.83, "at 38° from c": 1.93}, "birefringence_at_long_wavelengths": 0.333, "birefringence_at_589_nm": 0.379, "abbe_number": 24, "onset_of_direct_absorption_at_1_per_μm_eV": 3.8, "onset_above_band_gap_eV": 0.07, "onset_of_direct_absorption_at_10_per_μm_eV": 4.95, "direct_absorption_at_589_nm_per_μm": 0, "efficiency_of_an_ideal_solar_cell_0.5_μm_thick_by_direct_absorption_percent": 0.3}, "structure": {"cell": {"a": 6.811, "b": 9.374, "c": 9.927, "alpha": 74.76, "beta": 89.06, "gamma": 76.21}, "sites": [["N", "2i", 0.0307, 0.7986, 0.2014], ["N", "2i", 0.4133, 0.3735, 0.8534], ["H", "2i", 0.0194, 0.0597, 0.6662], ["H", "2i", 0.0429, 0.257, 0.4566], ["H", "2i", 0.0751, 0.4219, 0.2905], ["H", "2i", 0.0857, 0.6365, 0.09], ["H", "2i", 0.0952, 0.8332, 0.8136], ["H", "2i", 0.2362, 0.014, 0.4429], ["H", "2i", 0.3054, 0.874, 0.8314], ["H", "2i", 0.3459, 0.5974, 0.8633], ["H", "2i", 0.3672, 0.9577, 0.5841], ["H", "2i", 0.3796, 0.3392, 0.9603], ["H", "2i", 0.4007, 0.6978, 0.6129], ["H", "2i", 0.4522, 0.7697, 0.4159], ["H", "2i", 0.4797, 0.1524, 0.8352], ["Cd", "1a", 0, 0, 0], ["C", "2i", 0.0023, 0.1754, 0.6728], ["C", "2i", 0.008, 0.5618, 0.4378], ["C", "2i", 0.0153, 0.2886, 0.5538], ["C", "2i", 0.0488, 0.5346, 0.3068], ["C", "2i", 0.0571, 0.655, 0.1927], ["C", "2i", 0.391, 0.5228, 0.7957], ["C", "2i", 0.4241, 0.576, 0.6563], ["C", "2i", 0.467, 0.2705, 0.7797], ["C", "2i", 0.4817, 0.4728, 0.5751], ["C", "2i", 0.5023, 0.3173, 0.6396], ["O", "2i", 0.1353, 0.1524, 0.2739], ["O", "2i", 0.1952, 0.8351, 0.8831], ["O", "2i", 0.2628, 0.0907, 0.0595], ["O", "2i", 0.2739, 0.9309, 0.5276], ["O", "2i", 0.3111, 0.3168, 0.1141], ["O", "2i", 0.4957, 0.0658, 0.2494], ["S", "2i", 0.3008, 0.1564, 0.1746]], "relaxed_in": "r²SCAN+rVV10", "starting_structure": "a measured one from the Crystallography Open Database"}, "ground_state": {"method": "r²SCAN+rVV10", "program": "dft", "energy_above_hull_meV_per_atom": 174, "magnetic_order": "none"}, "notes_on_the_results": {"notes": ["Every transition is moved up by 1.16 eV, which makes the least direct gap 3.76 eV, as in HSE06. The band gap in HSE06 is 3.73 eV, and without phonons nothing is absorbed between the two.", "The transition across r²SCAN+rVV10's least direct gap, at the zone-boundary point k = (0, 0.5, 0.5), is forbidden or nearly so: its Kane energy 2|p|²/m is under 0.01 eV. The first transition at that point whose mean Kane energy is 1 eV or more lies 1.39 eV higher.", "The polarisations' onsets lie close together: their spread, from where one reaches 1 per μm to where all do, is 0.07 eV.", "Up to 11 eV, the mean ε₂, smoothed by 0.1 eV, has 7 peaks, of which the lowest in energy and the most prominent are 0.29 at 3.9 eV, 7.2 at 5.1 eV, 2.6 at 6.4 eV and 2.7 at 7.0 eV."]}, "run_times": {"this_property": ["HSE06 single point with band energies (65 atoms, 24 k-points, bands at 4 k-points): 55 s on 32 vCPUs (AMD EPYC).", "r²SCAN+rVV10 single point with independent-particle optics, 2 runs (65 atoms, 36 k-points): 38 s (1 k-point for the optics, 89 empty bands) and 11 min (149 empty bands, k·p interpolation between the k-points) on 16 vCPUs (AMD EPYC).", "Together these used 3.6 vCPU-hours."]}}